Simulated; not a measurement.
{"formula": "Ti6ZnSe2", "space_group": "P-62m", "property": "optical response and colour of a metal", "method": {"name": "r²SCAN", "program": "dft", "known_error": "In our tests on 21 metals, its reflectance near 633 nm missed the measured one by 4 percentage points in the median, but by 19 to 28 in copper, TiN and AuAl₂, and in an earlier test by 38 in VN."}, "notes": ["The spectrum is that of independent particles, without local fields or spin–orbit coupling. The free electrons' damping isn't calculated, but taken as 0.1 eV. The transitions between bands are smeared by 0.1 eV, and their lifetimes, which would smooth peaks and dips, are left out.", "A reflectance is a flat surface's at normal incidence, and the colour is that of its mirror reflection in daylight. They and ε are means over polarisations. The film is free-standing and has that mean ε, and the sunlight is AM1.5G. The sphere is far smaller than the wavelength, and a value for a range is a mean over photon energy. The dip is the lowest clear local minimum from 390 to 750 nm, and its place is only rough.", "The lowest plasmon is taken as the first energy at which ε₁ rises through zero with an ε₂ under 2, or under 5 if that zero is sharp. The strongest peak of energy loss can lie far higher. Over 8 eV ε₁ often grazes zero, so the plasmon can be many eV wide, and another zero could have counted. Its energy hasn't been tested against measurement."], "values": {"unscreened_plasma_energy_of_free_electrons_eV": 1.81, "least_unscreened_plasma_energy_over_polarisations_eV": 1.64, "polarisation_of_plasmon_and_onset": "along c", "lowest_plasmon_eV": 11.28, "interband_onset_eV": null, "reflectance_percent": {"450 nm": 50, "550 nm": 54, "633 nm": 60, "650 nm": 61}, "permittivity_at_633_nm": {"ε1": -4.9, "ε2": 22}, "dip_in_reflectance": {"wavelength_nm": 470, "reflectance_percent": 50}, "interband_ε2": {"0.5 eV": 64, "0.75 eV": 62, "1 eV": 45, "1.25 eV": 40, "1.5 eV": 32, "2 eV": 20, "3 eV": 17, "5 eV": 6.6}, "plasmonic_quality_−ε1/ε2_at_633_nm": 0.23, "colour_CIELAB": {"L*": 78, "a*": 2, "b*": 3, "C*": 4}, "sunlight_absorbed_by_an_opaque_piece_percent": 41, "daylight_through_a_10_nm_film_percent": 23, "width_of_hyperbolic_range_eV": 0.0, "absorption_of_a_small_sphere_in_water_um2_per_um3": {"400 to 700 nm": 14, "700 to 1350 nm": 4.0}, "mean_interband_ε2_from_800_to_2500_nm": 49}, "structure": {"cell": {"a": 6.816, "c": 3.585}, "sites": [["Ti", "3f", 0.4135, 0, 0], ["Ti", "3g", 0.7485, 0, 0.5], ["Zn", "1a", 0, 0, 0], ["Se", "2d", "1/3", "2/3", 0.5]], "relaxed_in": "r²SCAN", "starting_structure": "a calculated one from the Alexandria database"}, "ground_state": {"method": "r²SCAN", "program": "dft", "energy_above_hull_meV_per_atom": 43, "magnetic_order": "none"}, "notes_on_the_results": {"notes": ["The free electrons' plasma energy is 1.81 eV (1.6 across c and 2.1 along c). The plasmon is given for light polarised along c, where the crystal conducts best. That polarisation's ε₁ first rises through zero at 0.23 eV, but with an ε₂ of 67 that is too damped to count as a plasmon. The lowest zero that is sharp, or has little loss, is the plasmon at 11.28 eV.", "Up to 8 eV, the mean ε₂ of the transitions between bands has local peaks of 72 at 0.6 eV and 9.7 at 5.8 eV. For light polarised along c, the ε₂ of the transitions between bands is already over 1 at 0.3 eV, the lowest energy that is looked at, so no onset is given. A clear window, in which it stays under 1 just above the plasmon, is looked for only where the plasmon lies under 5 eV.", "The absorption of a small sphere of it in water has no strong, clear peak between 0.5 and 5 eV, but rises to 69 μm² per μm³ by 5 eV. The sphere's plasmon needs ε₁ near −3.5 and a small ε₂.", "From 7.42 eV to 8 eV, the highest that is looked at, ε₁ is negative for one polarisation and positive for another, and that is the widest of several such stretches. But to count as hyperbolic it has to be larger in size than ε₂ in both, and no such range is 0.05 eV wide. Within that stretch it comes nearest at 7.88 eV, where ε is 0.79 + 6.8i across c and −1.1 + 5.5i along c."]}, "run_times": {"this_property": ["r²SCAN single point with independent-particle optics (9 atoms, 588 k-points, 133 bands, k·p interpolation between the k-points): 83 s on 4 vCPUs (AMD EPYC)."]}}